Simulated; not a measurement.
{"formula": "TlRe3Se4Cl2", "space_group": "P-1", "property": "effective masses", "method": {"name": "r²SCAN+rVV10 without spin–orbit coupling or phonons, as the bare bands' conductivity masses, averaged over each edge's carriers at 300 K", "program": "The DFT code and BoltzTraP2 26.3.1", "known_error": "We have no test on bands as narrow as its holes', whose masses depend strongly on the functional, and whose real carriers often hop as small polarons, while in our tests the electrons' masses of 12 semiconductors were 8% off HSE06's."}, "notes": ["A carrier's mass is the harmonic mean over directions.", "The distance to the next band is the least at one k-point, among the states within 0.1 eV of the edge.", "Spin–orbit coupling on its heavy atoms can change the masses markedly.", "Coordinates of k are in the reciprocal axes of the conventional cell.", "The remaining notes are on the crystal's structure and ground state.", "The gap in r²SCAN+rVV10 is typically 20 to 30% too narrow, by our tests."], "caution": "Some of these results are doubtful; see the notes after them.", "structure": {"cell": {"a": 6.592, "b": 8.764, "c": 8.842, "alpha": 84.94, "beta": 82.5, "gamma": 68.87}, "sites": [["Tl", "2i", 0.2012, 0.1311, 0.4672], ["Re", "2i", 0.2757, 0.4204, 0.0244], ["Re", "2i", 0.3221, 0.6839, 0.1047], ["Re", "2i", 0.4068, 0.6032, 0.8158], ["Se", "2i", 0.0209, 0.7152, 0.942], ["Se", "2i", 0.2002, 0.4967, 0.3006], ["Se", "2i", 0.3628, 0.3423, 0.7505], ["Se", "2i", 0.4557, 0.8555, 0.8978], ["Cl", "2i", 0.0848, 0.9218, 0.2414], ["Cl", "2i", 0.2872, 0.7412, 0.5758]], "relaxed_in": "r²SCAN+rVV10", "starting_structure": "a calculated one from the Materials Project"}, "values": {"electron_mass_mₑ": 1.4, "electron_masses_by_direction_mₑ": {"at 6° from a": 0.57, "at 7° from the normal to the ac plane": 2.6, "normal to the ab plane": 15}, "electron_density_of_states_mass_mₑ": 2.9, "effective_density_of_conduction_states_at_300_K_per_cm3": 1.3e+20, "conduction_bottom_at": "zone-boundary point k = (0.5, 0.5, 0)", "distance_to_the_next_conduction_band_eV": 0.46, "hole_mass_mₑ": 3.8, "hole_masses_by_direction_mₑ": {"at 9° from the normal to the bc plane": 1.5, "at 9° from b": 11, "at 7° from the normal to the ab plane": 18}, "hole_density_of_states_mass_mₑ": 9.0, "effective_density_of_valence_states_at_300_K_per_cm3": 6.7e+20, "valence_top_at": "near k = (0.14, 0.27, 0.14)", "distance_to_the_next_valence_band_eV": 0.0}, "ground_state": {"method": "r²SCAN+rVV10", "program": "dft", "energy_above_hull_meV_per_atom": 0, "magnetic_order": "none"}, "notes_on_the_results": {"notes": ["HSE06 puts the conduction bottom at zone-boundary point k = (0.5, 0.5, 0.5), so the electrons' masses may differ from these.", "HSE06 puts the valence top at Γ, so the holes' masses may differ from these.", "A check of the slopes at some points suggests that the interpolation makes the holes about 12% too heavy."]}, "run_times": {"this_property": ["r²SCAN+rVV10 single point with band energies, 6 runs (20 atoms, 24 k-points): from 9 s (bands at 2 k-points) to 77 s (bands at 320 k-points) on 16 vCPUs, summing to 4.8 min.", "BoltzTraP2, band interpolation and Boltzmann transport (20 atoms, 5 bands, 589 irreducible k-points): 6 s on 4 vCPUs (AMD EPYC).", "Together these used 77 vCPU-minutes."]}}